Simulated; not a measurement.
{"formula": "CaMn5O7", "space_group": "P2_1/m", "property": "band gap and magnetic moments under pressure", "method": {"name": "r²SCAN+U (U = 1.7 eV on Mn), from cells of slightly less and more volume with the shape and atoms relaxed, at 0 K", "program": "dft", "known_error": "In our tests of r²SCAN on nine mostly stiff crystals without moments, the gap's dE/d ln V was on average 1.0 eV from the measured one and its dE/dP 7 meV per GPa, though a soft crystal's error per GPa can be many times that, and those tests say nothing of a magnet's slopes."}, "notes": ["The remaining notes are on the crystal's structure and ground state.", "In our tests on oxides, the gap in r²SCAN with a U missed measured ones by 0.5 eV on average, and was about as often too wide as too narrow.", "r²SCAN+U can choose the wrong magnetic order, or give one to a crystal that really has none.", "With a U, an order of the d orbitals can distort a crystal far more than it really does."], "values": {"gap_slope_with_pressure_meV_per_GPa": -35.9, "gap_slope_with_log_volume_eV": 4.52, "least_direct_gap_slope_with_log_volume_eV": 4.52, "log_moment_slope_with_log_volume": 0.11, "hydrostatic_bulk_modulus_GPa": 126}, "structure": {"cell": {"a": 3.123, "b": 18.165, "c": 5.278, "beta": 103.2}, "sites": [["Ca", "2e", 0.1389, 0.25, 0.4112], ["Mn", "2a", 0, 0, 0], ["Mn", "4f", 0.3111, 0.5739, 0.5494], ["Mn", "4f", 0.4037, 0.1543, 0.9236], ["O", "2e", 0.5106, 0.25, 0.1007], ["O", "4f", 0.0156, 0.1031, 0.1907], ["O", "4f", 0.2184, 0.6633, 0.3629], ["O", "4f", 0.3851, 0.0275, 0.709]], "relaxed_in": "r²SCAN+U (U = 1.7 eV on Mn)", "starting_structure": "a calculated one from the Materials Project"}, "ground_state": {"method": "r²SCAN+U", "program": "dft", "energy_above_hull_meV_per_atom": 36, "band_gap_eV": 0.79, "magnetic_order": "antiferromagnetic"}, "notes_on_the_results": {"notes": ["With 2% less and more volume (steps of 0.02 in ln V), and the shape and atoms relaxed, in the same magnetic order, the pressure changes by +2.68 and −2.36 GPa, which is a bulk modulus of 126 GPa. Each 1% of volume changes a by 0.36%, b by 0.36% and c by 0.21%, and the angles too.", "The r²SCAN+U gap changes by −92 meV when squeezed and by +89 meV when stretched, so dE/d ln V is 4.52 eV and dE/dP is −35.9 meV per GPa.", "The gap stays direct, so the least direct gap has nearly the same slope.", "The integral of the spin density's size, which is 1.74 μB per atom, changes by −0.22% when squeezed and by +0.21% when stretched, so d ln m/d ln V is 0.11.", "The remaining notes are on the crystal's structure and ground state.", "The search for its ground state included starts in which octahedra of Mn had been given a Jahn–Teller distortion, and the lowest state came from those. Other distortions weren't searched for, so the crystal may be unstable against one.", "Its competing phases had fewer starts in their searches, so one with Mn may have a lower state too, which would raise the energy above the hull."]}, "run_times": {"this_property": ["r²SCAN+U relaxation in a fixed cell, 9 runs (52 atoms, 60 k-points, spin-polarised): from 2.2 min to 12 min (both of those: 4 steps) on 16 vCPUs (Intel Xeon), summing to 36 min.", "r²SCAN+U single point with band energies, 3 runs (52 atoms, 60 k-points, spin-polarised): from 1.7 min (bands at 32 k-points) to 2.4 min (bands at 46 k-points) on 16 vCPUs (Intel Xeon), summing to 5.7 min.", "Together these used 11 vCPU-hours."]}}